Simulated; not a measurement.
{"formula": "Fe5IrAl6", "space_group": "Cmmm", "property": "altermagnetism and spin splitting", "method": {"name": "r²SCAN", "program": "dft", "known_error": "Its classing of a given order agreed with a second analysis for all 137 antiferromagnets in our tests, so it is as sure as the calculated order and structure."}, "notes": ["The values leave out spin–orbit coupling.", "The remaining notes are on the crystal's structure and ground state.", "r²SCAN puts the magnetic metals Cr, Fe and Co too low in energy beside many of their compounds, so one that has been made can seem unstable, most of all where that element is among its competing phases.", "r²SCAN can give a metal moments that are too large, or that the real one lacks, and can choose the wrong order."], "structure": {"cell": {"a": 3.935, "b": 11.798, "c": 6.581}, "sites": [["Fe", "2a", 0, 0, 0], ["Fe", "4i", 0, 0.3347, 0], ["Fe", "4j", 0, 0.3323, 0.5], ["Ir", "2d", 0, 0, 0.5], ["Al", "4l", 0, 0.5, 0.2501], ["Al", "8n", 0, 0.1686, 0.2488]], "relaxed_in": "r²SCAN", "starting_structure": "a calculated one from the Alexandria database"}, "values": {"is_altermagnet": false, "largest_spin_moment_within_a_sphere_μB": 2.29}, "ground_state": {"method": "r²SCAN", "program": "dft", "energy_above_hull_meV_per_atom": 48, "magnetic_order": "antiferromagnetic"}, "notes_on_the_results": {"notes": ["In the calculated order, spins are opposed in all of the Fe3–Fe3 pairs at 2.76 Å and in all of the Fe1–Fe2 pairs at 2.77 Å. An element's sites are numbered as they come in the structure. The real crystal's pattern can be another.", "It isn't an altermagnet, since a translation takes one spin's atoms to the other's, which makes the two spins' bands the same at every k-point. None of the orders that were searched is one."]}}